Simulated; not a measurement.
{"fragment": "CH3CHCHC", "formula": "C4H5", "face": "Ru(0001)", "about": "Part of a network of reactions for the thermal atomic layer deposition of Ru on itself. The slab was cut from the crystal at rev-vdW-DF2's lattice (a = 2.711, c = 4.276 Å), and is 6.4 Å thick, with its lowest 50% of atoms held. In rev-vdW-DF2's tests of this slab with Cl, CO and an adatom, a finer k-mesh than the energies' moved an energy of adsorption by up to 0.01 eV (0.5%), a wider cell (where the site was the same) by 0.01 eV (0.6%), and more held layers by 0.07 eV (3.3%), where the percentages are of those energies' mean size.", "method": "Plane-wave PAW DFT. rev-vdW-DF2 made the structures and vibrations, from starts that learned potentials proposed, and r²SCAN+rVV10, optB88-vdW and RPBE are single points on those structures. optB88-vdW is close kin to rev-vdW-DF2, so their agreement shows little, and RPBE has no dispersion, so it binds large fragments too weakly. A star marks what is adsorbed. Each fragment is alone in its cell on a clean face, where a film that grows is crowded and rough. Energies are electronic, with no zero-point energy unless they say so. The slab is Ru64, with its lowest 32 atoms held, in a cell of 1.02 nm² by 25 Å, with a dipole correction. Its k-mesh is 2×2 shifted for structures and 3×3 shifted for energies, which are extrapolated from a Gaussian smearing of 0.2 eV. Each energy had a search for lower electronic states. rev-vdW-DF2's also tested for a magnet, and the other methods have spin only where it found one. Free molecules and solids were relaxed in rev-vdW-DF2 too, in cells and meshes of their own, and each method has one cutoff for them and the slab. Atoms count as bonded within 1.22 times the sum of their covalent radii plus 0.1 Å, and hollows of different stacking aren't told apart. Wavenumbers are with the slab held still, so by the reduced mass the stretch of a bond to one of its atoms is too low, by up to about half where that atom is much the lighter.", "search": "The learned potential PET-MAD relaxed 56 starts, which were made by docking it at random sites. It then tried 32 changes to the lowest. Another learned potential relaxed 96 more starts. DFT relaxed 5 of the proposed structures.", "known_errors": ["Against 9 binding energies of H, O and small molecules on Ru, Rh and Ir, derived from measurements, the mean absolute error was 0.33 eV (29% of the mean size) in rev-vdW-DF2, 0.49 (43%) in r²SCAN+rVV10, 0.33 (29%) in optB88-vdW and 0.29 (25%) in RPBE. In rev-vdW-DF2, all of them were too strong. RPBE's error is mostly that of NH₃ and two alkanes, which it binds too weakly or not at all. In rev-vdW-DF2, 7 differences between them of over 0.2 eV (0.61 on average) were 25% off, and 100% had the right sign. So rev-vdW-DF2 missed our pass mark (0.2 eV and 25%, with differences under 50% off and 85% right in sign). Trends between faces are barely tested. No measured case had a halogen, a precursor or a large ligand, or was on Mo or a compound.", "A random 75 early fragments were searched again, about three times as hard and from another seed. In rev-vdW-DF2 that found a state over 0.1 eV lower (3% of a mean formation energy) in 6 of them, by at most 0.8 eV. The larger ones among them had had about 50 to 65 starts on PET-MAD, where later ones have 112."], "formation_energy_eV": {"reaction": "4 CH4(g) → CH3CHCHC* + 5.5 H2(g)", "rev-vdW-DF2": 2.67, "r²SCAN+rVV10": 2.9, "optB88-vdW": 2.77, "RPBE": 4.19, "range": "1.52 eV, 49% of their mean size (0.23 eV without RPBE)", "signs": "agree"}, "in_rev-vdW-DF2": {"bonded": "C to 3 Ru; C to 1 Ru (×2)", "bonds_to_the_slab_Å": {"C1–Ru(s)": [1.99, 2.0, 2.13], "C2–Ru(s)": [2.19], "C4–Ru(s)": [2.29]}, "own_bonds_Å": {"C1–C2": 1.43, "C2–H3": 1.1, "C2–C4": 1.43, "C4–H5": 1.12, "C4–C6": 1.51, "C6–H7": 1.1, "C6–H8": 1.1, "C6–H9": 1.1}, "bader_charge_e": -0.56, "bader_charges_e": {"C1": -0.5, "C2": -0.07, "H3": 0.06, "C4": -0.13, "H5": 0.01, "C6": 0.02, "H7": 0.02, "H8": 0.02, "H9": 0.01}, "work_function_eV": {"clean": 5.3, "with_it": 4.63}, "d_band_centre_of_the_bonded_atoms_when_clean_eV": -1.46, "largest_move_of_a_slab_atom_Å": 0.16, "wavenumbers_cm-1": "63 101 190 227 252 317 400 463 487 614 812 867 937 1007 1083 1118 1167 1239 1356 1362 1402 1428 2685 2886 2937 3005 3030", "poses_and_their_eV_above_it_on_the_structures_mesh": [["C to 3 Ru; C to 1 Ru (×2)", 0.0], ["C to 3 Ru; C to 1 Ru (×2)", 0.03], ["C to 3 Ru; C to 1 Ru (×2)", 0.21], ["C to 3 Ru; C to 1 Ru (×2)", 0.32]], "structure_Å": "C1 0.00 0.00 1.26; C2 -0.02 1.08 2.20; H3 -0.90 1.27 2.83; C4 1.05 2.03 2.15; H5 2.07 1.57 2.07; C6 1.01 3.28 2.99; H7 -0.01 3.66 3.10; H8 1.43 3.07 4.00; H9 1.63 4.09 2.57; Ru(s) 1.43 -0.69 0.05; Ru(s) -0.01 1.80 0.13; Ru(s) -1.45 -0.68 0.07"}, "run_times": ["a search for a fragment's poses with the learned potential PET-MAD (73 atoms): 125 s on 16 vCPUs (AMD EPYC).", "relaxations with a learned potential, and not DFT (73 atoms): 15 s on one shared H100.", "rev-vdW-DF2 relaxation of a slab, 6 runs (64 to 73 atoms): 29 to 193 s each on 16 vCPUs (AMD EPYC).", "rev-vdW-DF2 single point on a slab, with a search for lower electronic states, 3 runs (64 to 73 atoms): 18 to 319 s each on 16 vCPUs (AMD EPYC).", "r²SCAN+rVV10 single point on a slab, with a search for lower electronic states, 2 runs (64 to 73 atoms): 115 to 130 s each on 16 vCPUs (AMD EPYC).", "optB88-vdW single point on a slab, with a search for lower electronic states, 2 runs (64 to 73 atoms): 35 to 49 s each on 16 vCPUs (AMD EPYC).", "RPBE single point on a slab, with a search for lower electronic states, 2 runs (64 to 73 atoms): 31 to 36 s each on 16 vCPUs (AMD EPYC).", "rev-vdW-DF2 force constants of an adsorbate by finite differences in the DFT code, 2 runs (73 atoms): 307 to 362 s each on 16 vCPUs (AMD EPYC)."]}